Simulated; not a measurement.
{"formula": "Ho3CuSnS7", "space_group": "P6_3", "property": "dielectric response", "method": {"name": "r²SCAN perturbation theory, at 0 K", "program": "our DFT code", "known_error": "In our tests against measurements, in r²SCAN, electronic permittivities over 5, in transition metals' compounds, were typically 16% too high (12 crystals), and static ones under 20 in those compounds were 13% off (10, mostly measured at room temperature), but no tested crystal had 4f in the core without being an oxide."}, "notes": ["Our six compounds of Cu had electronic permittivities 15 to 38% too high.", "The indices and the reflectance, at normal incidence, hold well below the gap and above the vibrations, and the polarisability is by Clausius and Mossotti's relation. A single permittivity is a mean over directions, and the single index and the reflectance follow from the mean electronic permittivity. The principal indices are listed lowest first, and the birefringence is their spread.", "Tensors have x along a and y in the plane of a and b, and a Born tensor is that of the atom at its site's listed position, with a row for each direction of the field. An element's sites are numbered in the structure's order.", "The listed frequencies are harmonic, at Γ and transverse, with each degenerate set given once. Stability away from Γ wasn't calculated.", "The static permittivity is for a cell that keeps its shape, so it leaves out any part from a piezoelectric strain.", "The values leave out spin–orbit coupling.", "The remaining notes are on the crystal's structure and ground state.", "Ho is calculated as trivalent, with its 4f electrons held in the core, so their moment and levels are left out. Its PAW file is pslibrary's, regenerated with an added f projector that was set by agreement with VASP.", "r²SCAN puts Cu's and Ag's filled d levels too high, so such a compound's gap is typically 0.6 to 1.1 eV too narrow, and can close.", "The ground state's values with spin–orbit coupling are our DFT code's without it, plus the changes that VASP finds in r²SCAN, since our DFT code can't add it with our PAW files that hold 4f electrons in the core."], "caution": "Some of these results are doubtful; see the notes after them.", "values": {"static_permittivity": 15.5, "electronic_permittivity": 7.14, "ionic_permittivity": 8.32, "refractive_index": 2.67, "principal_refractive_indices": [2.665, 2.676, 2.676], "birefringence": 0.011, "reflectance_below_the_gap": 0.207, "electronic_polarisability_Å3_per_formula_unit": 40.5, "static_permittivity_tensor": [[15.9, 0, 0], [0, 15.9, 0], [0, 0, 14.6]], "electronic_permittivity_tensor": [[7.16, 0, 0], [0, 7.16, 0], [0, 0, 7.1]], "born_charges_e": [{"site": "Ho", "mean": 4.02, "tensor": [[3.47, -0.07, 0.18], [0.03, 4.83, 0.38], [0.07, -0.26, 3.77]]}, {"site": "Cu", "mean": 0.25, "tensor": [[0.27, -0.04, 0], [0.04, 0.27, 0], [0, 0, 0.2]]}, {"site": "Sn", "mean": 3.42, "tensor": [[3.32, 0.1, 0], [-0.1, 3.32, 0], [0, 0, 3.62]]}, {"site": "S1", "mean": -2.25, "tensor": [[-2.14, -0.05, 0], [0.05, -2.14, 0], [0, 0, -2.45]]}, {"site": "S2", "mean": -2.22, "tensor": [[-2.37, 0.15, 0.11], [0.17, -2.29, -0.08], [0.43, 0.01, -1.99]]}, {"site": "S3", "mean": -2.28, "tensor": [[-2.86, -0.02, 0.11], [-0.14, -1.74, -0.36], [0.1, -0.22, -2.23]]}], "infrared_active_frequencies_cm-1": [33, 71, 72, 86, 99, 116, 118, 141, 180, 194, 197, 203, 209, 212, 230, 243, 281, 328, 335, 349, 364, 391], "permittivity_that_each_adds": [0.05, 0.12, 0.24, 0.3, 0.27, 1.19, 0.19, 0.2, 0.01, 0.63, 1.64, 1.88, 0.0, 0.52, 0.61, 0.05, 0.13, 0.04, 0.02, 0.01, 0.12, 0.07], "other_optical_frequencies_cm-1": [57, 61, 71, 78, 83, 90, 96, 110, 120, 147, 171, 186, 211, 217, 228, 237, 246, 268, 268, 320, 333, 356, 370, 388], "highest_polar_longitudinal_frequency_cm-1": 399}, "structure": {"cell": {"a": 9.67, "c": 6.24}, "sites": [["Ho", "6c", 0.1542, 0.3603, 0], ["Cu", "2a", 0, 0, 0.1189], ["Sn", "2b", "1/3", "2/3", 0.4354], ["S", "2b", "1/3", "2/3", 0.8172], ["S", "6c", 0.082, 0.5599, 0.2533], ["S", "6c", 0.1178, 0.2621, 0.5842]], "relaxed_in": "r²SCAN", "starting_structure": "a calculated one from the Materials Project"}, "ground_state": {"method": "r²SCAN", "program": "our DFT code", "energy_above_hull_meV_per_atom": 21, "magnetic_order_without_4f_moments": "none"}, "notes_on_the_results": {"notes": ["The k-mesh may be coarse for the vibrations. It wasn't refined further, since a small error in their forces would change the static permittivity by under 4%.", "Of the 8.32 that the ions add to the mean permittivity, 1.88 comes from the vibration at 203 cm⁻¹ (kinetic energy 89% S), 1.64 from that at 197 cm⁻¹ (76% S and 14% Ho) and 1.19 from that at 116 cm⁻¹ (38% Ho, 38% Cu and 24% S). The lowest vibration that adds 0.1 or more is at 71 cm⁻¹ (81% Ho), and adds 0.12. The polar vibrations' mean frequency, weighted by what each adds and taken over inverse squares, is 147 cm⁻¹. That leaves out those under 71 cm⁻¹, which together add only 0.05.", "The lowest optical vibration's kinetic energy is 88% Ho and 12% S, and the highest one's 82% S and 18% Sn."]}, "run_times": {"this_property": ["Our DFT code, r²SCAN DFPT Γ-point phonons, permittivity and Born charges with their ground state (24 atoms, 45 k-points, 288-point k-mesh for the field's response in a reduced basis): 37 min on 16 vCPUs (Intel Xeon)."]}}